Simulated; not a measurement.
{"formula": "TaMo2O8", "space_group": "Cm", "property": "a calculation that gave no result", "of": {"calculation": "a switching path"}, "method": {"name": "a switching path, for the crystal as relaxed in r²SCAN+U (U = 2.7 eV on Mo)", "program": "The DFT code for the ground state"}, "notes": ["The remaining notes are on the crystal's structure and ground state.", "The gap in r²SCAN+U may be too narrow, but a U on Mo or W can also open a gap in a crystal that is really a metal.", "r²SCAN+U can choose the wrong magnetic order, or give one to a crystal that really has none.", "A U can give moments to a compound with one d electron that really has none, as it does the metal SrVO₃, and VO₂, whose ions really pair."], "structure": {"cell": {"a": 9.423, "b": 5.896, "c": 6.397, "beta": 96.24}, "sites": [["Ta", "2a", 0, 0, 0], ["Mo", "2a", 0.3617, 0, 0.3067], ["Mo", "2a", 0.6281, 0, 0.7107], ["O", "2a", 0.175, 0, 0.2404], ["O", "2a", 0.4055, 0, 0.5822], ["O", "2a", 0.6746, 0, 0.463], ["O", "2a", 0.8196, 0, 0.8572], ["O", "4b", 0.0837, 0.2287, 0.8494], ["O", "4b", 0.4309, 0.2476, 0.1986]], "relaxed_in": "r²SCAN+U (U = 2.7 eV on Mo)", "starting_structure": "a calculated one from the Alexandria database"}, "ground_state": {"method": "r²SCAN+U", "program": "dft", "energy_above_hull_meV_per_atom": 44, "magnetic_order": "antiferromagnetic"}, "notes_on_the_results": {"notes": ["The polarisation would be the change from a reference, a non-polar structure halfway to the reversed crystal, and each one that DFT was given couldn't be relaxed, or changed too far as it relaxed. The search found only far references, which take a large shear, or a shift of over 1.2 Å for some atom or 0.56 Å as a root mean square. A real crystal may well not switch by so long a route."]}, "run_times": {"this_calculation": ["r²SCAN+U relaxation, 6 runs (22 atoms, spin-polarised): from 30 s (160 k-points, 2 steps) to 82 s (24 k-points, 26 steps) on 16 vCPUs (AMD EPYC), summing to 5.1 min."]}}